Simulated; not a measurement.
{"formula": "Bi2OS2", "space_group": "Ibam", "property": "Bader charges", "method": {"name": "r²SCAN+rVV10, with Bader's analysis of the density", "program": "our DFT code", "known_error": "In our tests on over 100 crystals, our DFT code's and VASP's mean charges of an element differed by 0.01 e in the median, and by about 0.3 e at most, in perchlorates, where our DFT code's match a calculation with all the electrons."}, "notes": ["A Bader charge is not an oxidation state: in a salt it's usually smaller, and in an alloy it also counts how the atoms share the space.", "Our own script averages the atoms' charges, and gives any maximum of the density on a bond between two like atoms of a non-metal or metalloid to those atoms.", "The values leave out spin–orbit coupling.", "The remaining notes are on the crystal's structure and ground state.", "Without spin–orbit coupling, the gap in r²SCAN+rVV10 of a compound of Pb, Bi or Po can be far wider than the real one, as it is in PbTe and Bi₂Te₃.", "With spin–orbit coupling a gap in r²SCAN+rVV10 is usually too narrow, so it needn't be nearer the real one than the gap without."], "caution": "The crystal's structure or ground state is in some doubt; see the notes after the results.", "structure": {"cell": {"a": 6.828, "b": 11.128, "c": 5.698}, "sites": [["Bi", "8j", 0.2225, 0.0954, 0], ["O", "4a", 0, 0, 0.25], ["S", "8j", 0.1516, 0.3691, 0]], "relaxed_in": "r²SCAN+rVV10", "starting_structure": "a calculated one from the Alexandria database"}, "values": {"mean_charges_e": {"Bi": 1.59, "O": -1.23, "S": -0.97}, "mean_basin_volumes_Å3": {"Bi": 20.9, "O": 12.5, "S": 26.9}}, "ground_state": {"method": "r²SCAN+rVV10", "program": "our DFT code", "energy_above_hull_meV_per_atom": 78, "magnetic_order": "none"}, "notes_on_the_results": {"notes": ["The remaining notes are on the crystal's structure and ground state.", "The crystal lies 78 meV per atom above another structure of this formula, one from the Materials Project in space group P4/nmm."]}, "run_times": {"this_property": ["Our DFT code, r²SCAN+rVV10 single point with Bader charges (10 atoms, 200 k-points): 22 s on 4 vCPUs (AMD EPYC)."]}}